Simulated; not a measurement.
{"formula": "LaPd2Si3", "space_group": "I4/mmm", "property": "Bader charges", "method": {"name": "r²SCAN, with Bader's analysis of the density", "program": "our DFT code", "known_error": "In our tests on over 100 crystals, our DFT code's and VASP's mean charges of an element differed by 0.01 e in the median, and by about 0.3 e at most, in perchlorates, where our DFT code's match a calculation with all the electrons."}, "notes": ["Sites are numbered by element in the order of the structure's list, and are given only where an element's atoms differ by 0.05 e or more.", "A Bader charge is not an oxidation state: in a salt it's usually smaller, and in an alloy it also counts how the atoms share the space.", "Our own script averages the atoms' charges, and gives any maximum of the density on a bond between two like atoms of a non-metal or metalloid to those atoms.", "Electrons between the atoms, as in an electride, count as an atom's unless the density has a maximum there."], "values": {"mean_charges_e": {"La": 1.56, "Pd": -0.97, "Si": 0.13}, "charges_of_unlike_sites_e": {"Pd1": -0.77, "Pd2": -1.18, "Si1": 0.04, "Si2": 0.17}, "mean_basin_volumes_Å3": {"La": 20.5, "Pd": 19.8, "Si": 16.8}}, "structure": {"cell": {"a": 4.203, "c": 24.997}, "sites": [["La", "4e", 0, 0, 0.1478], ["Pd", "4d", 0, 0.5, 0.25], ["Pd", "4e", 0, 0, 0.405], ["Si", "4e", 0, 0, 0.3035], ["Si", "8g", 0, 0.5, 0.0467]], "relaxed_in": "r²SCAN", "starting_structure": "a calculated one from the Alexandria database"}, "ground_state": {"method": "r²SCAN", "program": "our DFT code", "energy_above_hull_meV_per_atom": 99, "magnetic_order": "none"}, "run_times": {"this_property": ["Our DFT code, r²SCAN single point with Bader charges (12 atoms, 400 k-points): 46 s on 4 vCPUs (Intel Xeon)."]}}